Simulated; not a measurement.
{"material": "amorphous N₄₉Si₄₆B₅ at 2.811 g/cm³", "nominal_atomic_percent": {"B": 5.0, "N": 49.0, "Si": 46.0}, "how_its_cells_were_made": "Learned potentials (NEPs) cooled 6 melts of about 100 atoms (starting temperature 4300 to 4900 K) at 9.5 to 42 K/ps, at the stated density. Of several coolings of each, the amorphous one of lowest energy was annealed by the learned potential PET-MAD. The amorphous ones were 3 from NEP89 and 3 from the NEP fitted to PBEsol. VASP, in r²SCAN+rVV10 without spin, then relaxed each glass's atoms at 0 K. Springs hindered gas molecules from forming while it was hot. The density is an input. So fast a quench leaves far more dangling bonds than a real film has, and the composition may really crystallise or unmix.", "cell": "Number 6 of 6. One cell's values scatter about the glass's.", "atoms_in_the_cell": {"B": 5, "N": 49, "Si": 46}, "structure": {"method": "A learned potential's quench, last relaxed in r²SCAN+rVV10 by our DFT code.", "cubic_cell_side_angstrom": 10.628, "positions_angstrom": {"B": [[1.5, 9.32, 2.72], [1.7, 7.0, 9.55], [2.42, 6.83, 4.65], [0.74, 10.01, 0.52], [9.75, 6.3, 5.89]], "N": [[7.49, 6.74, 3.39], [4.76, 8.35, 10.11], [5.3, 9.95, 7.68], [10.27, 4.9, 9.39], [0.7, 2.17, 1.95], [9.93, 7.25, 7.07], [3.31, 6.64, 1.59], [0.9, 5.02, 1.39], [6.63, 6.63, 0.55], [2.87, 1.4, 3.42], [6.15, 5.74, 5.5], [5.49, 8.29, 2.39], [2.95, 3.72, 2.53], [2.27, 9.03, 7.39], [3.83, 7.14, 4.38], [6.88, 9.84, 0.72], [2.98, 9.3, 2.67], [2.1, 10.11, 10.41], [1.64, 3.42, 8.08], [1.85, 5.69, 4.0], [9.12, 3.64, 1.19], [9.9, 7.22, 0.49], [7.62, 2.5, 3.45], [10.53, 2.17, 10.02], [6.77, 2.15, 0.64], [4.46, 7.35, 7.19], [6.27, 0.86, 5.5], [4.65, 0.78, 10.24], [6.37, 4.24, 9.11], [3.86, 10.13, 5.12], [6.59, 1.78, 8.36], [1.58, 7.84, 5.4], [7.87, 9.6, 3.37], [2.23, 3.3, 5.36], [10.3, 3.92, 3.79], [6.1, 8.53, 5.22], [0.65, 8.05, 2.86], [4.36, 5.88, 9.46], [0.15, 5.12, 6.25], [4.98, 3.1, 4.55], [8.95, 0.91, 1.55], [0.8, 8.23, 9.04], [1.06, 0.63, 8.12], [1.13, 0.09, 5.46], [5.35, 0.75, 2.72], [4.19, 2.2, 7.71], [1.87, 6.22, 8.08], [6.85, 7.32, 8.51], [3.96, 4.66, 6.84]], "Si": [[3.9, 7.8, 2.75], [1.05, 7.68, 7.31], [8.7, 9.93, 6.86], [8.69, 3.55, 4.51], [10.49, 1.11, 0.8], [5.86, 0.68, 0.94], [6.76, 8.32, 3.61], [6.11, 1.8, 4.0], [5.4, 4.25, 5.81], [5.11, 7.15, 5.58], [10.58, 3.75, 2.11], [0.51, 0.09, 3.85], [10.33, 8.55, 1.52], [0.36, 5.96, 0.02], [6.15, 5.95, 9.59], [8.38, 9.93, 1.72], [5.42, 10.03, 5.88], [0.63, 4.84, 7.92], [7.49, 1.21, 6.77], [9.23, 2.65, 6.61], [3.83, 0.02, 3.42], [2.4, 2.16, 1.93], [9.88, 8.48, 9.85], [0.93, 4.45, 4.88], [5.05, 0.86, 8.54], [8.51, 7.94, 8.02], [5.35, 8.32, 8.39], [3.32, 2.95, 4.06], [5.66, 3.27, 7.8], [0.01, 0.66, 6.73], [3.66, 5.99, 7.89], [1.64, 9.78, 8.79], [6.96, 5.68, 2.03], [2.93, 1.04, 10.56], [7.24, 2.84, 9.72], [9.15, 9.7, 4.57], [10.59, 7.72, 4.46], [8.06, 2.37, 1.78], [2.36, 9.54, 5.79], [6.0, 8.31, 0.71], [3.5, 7.08, 10.45], [2.33, 5.34, 2.31], [7.87, 5.77, 4.88], [2.93, 3.23, 6.97], [1.34, 2.03, 9.09], [9.45, 3.48, 10.04]]}}, "density": {"method": "It's an input.", "g_per_cm3": 2.81}, "pressure": {"method": "The static pressure at that density, in r²SCAN+rVV10 by our DFT code.", "known_error": "It was within 1.5 GPa of VASP's in 19 films. It depends on the quench, and isn't a prediction of a deposited film's stress.", "gpa": -4.8}, "thermal_conductivity": {"method": "Calculated by the harmonic theory of Allen and Feldman, in r²SCAN+rVV10 without spin, by our plane-wave PAW DFT code. That relaxed the cell's atoms again at its volume, to 0.003 eV/Å, and found its force constants by perturbation theory, at 500 eV and the k-point (¼, ¼, ¼). They were interpolated to 4×4×4 wavevectors, with the long-ranged forces of the Born charges. A mode's diffusivity sums its couplings to the others by the heat flux, and we gave that sum's delta function a Gaussian's standard deviation of 1.7 meV, which is four spacings of the lower half of the modes. The modes have Bose–Einstein statistics, and the structure is frozen at every temperature. Anharmonicity, the long free paths of sound waves, any electrons' heat and a film's interfaces are left out.", "known_error": "It failed its check, and can read far too low. For 17 films of silicon nitride, silicon and carbon at room temperature, it gave a median 0.7 of the measured value, and 0.4 to 1.0 for eight in ten. It told them apart no better than one constant does. Hydrogenated silicon came out at a third of the measured value, and a bulk diamond-like carbon at under a tenth. Three carbon films read 0.8 to 1.5 at room temperature, and 0.4 to 0.9 at 100 K.", "cautions": ["Some of these results are doubtful; see the notes after them."], "at_300_k_w_per_m_k": 1.22, "along_x_y_and_z_at_300_k_w_per_m_k": [1.16, 1.17, 1.34], "by_temperature_w_per_m_k": {"100 K": 0.471, "150 K": 0.75, "200 K": 0.958, "250 K": 1.11, "300 K": 1.22, "400 K": 1.37, "500 K": 1.46, "600 K": 1.51}, "notes_on_the_results": {"cautions": ["In this cell, halving or doubling the Gaussian changes the value at 100 K by 20%."]}}, "dielectric_response": {"method": "Perturbation theory in r²SCAN+rVV10 by our DFT code, on a shifted 2×2×2 mesh, with the ions' part from the harmonic modes at Γ. One soft mode can dominate that part in a cell.", "known_error": "These weren't checked against measurements, and defect levels in a quenched cell's gap can inflate them. In 16 cells the electronic constant was a median 7% above that of a method in VASP, and the static one 11%.", "electronic_dielectric_constant": 5.63, "static_dielectric_constant": 10.5, "mean_born_charges_e": {"B": 1.08, "N": -2.67, "Si": 2.73}}, "run_times": ["r²SCAN+rVV10 relaxation, perturbation theory with a field and Allen–Feldman sums in our DFT code (100 atoms): 701 s on 16 vCPUs (AMD EPYC)."]}